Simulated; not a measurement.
{"formula": "NaGaBr2", "space_group": "P4/mmm", "property": "spin–orbit splittings at the band edges", "method": {"name": "r²SCAN with spin–orbit coupling", "program": "dft", "known_error": "In our tests on 11 semiconductors with no atom heavier than tellurium, r²SCAN's split-off energies were typically 5% under the measured ones (in Carrier and Wei, arXiv:cond-mat/0403409), while its gaps are usually too narrow, and its spin splittings have had only one test against measurement (Sakano et al., arXiv:1205.3005)."}, "notes": ["The bands, and so the gap, were made self-consistent with spin–orbit coupling, with no atom moved.", "The crystal has an inversion, which with time reversal keeps every level twofold, so no band's spins are split.", "The remaining notes are on the crystal's structure and ground state.", "The gap of a halide in r²SCAN+rVV10 is typically 25 to 35% too narrow, by our tests."], "values": {"r²SCAN_gap_without_the_coupling_eV": 1.52, "r²SCAN_gap_with_the_coupling_eV": 1.51, "valence_top_at": "R", "conduction_bottom_at": "R", "valence_spin_splitting_meV": 0, "valence_spin_splitting_coefficient_α_eV_Å": 0, "conduction_spin_splitting_meV": 0, "conduction_spin_splitting_coefficient_α_eV_Å": 0}, "structure": {"cell": {"a": 4.292, "c": 6.077}, "sites": [["Na", "1a", 0, 0, 0], ["Ga", "1d", 0.5, 0.5, 0.5], ["Br", "1b", 0, 0, 0.5], ["Br", "1c", 0.5, 0.5, 0]], "relaxed_in": "r²SCAN+rVV10", "starting_structure": "a calculated one from the Alexandria database"}, "ground_state": {"method": "r²SCAN+rVV10", "program": "dft", "energy_above_hull_meV_per_atom": 119, "magnetic_order": "none"}, "notes_on_the_results": {"notes": ["Without the coupling, neither edge is a threefold level that lies clear of the other bands, so no split-off energy is given."]}, "run_times": {"this_property": ["r²SCAN single point, 2 runs (4 atoms): 4 s (96 k-points) and 8 s (360 k-points) on 4 vCPUs.", "r²SCAN single point with band energies, 3 runs (4 atoms, 96 k-points): from 4 s (bands at 12 k-points) to 7 s (bands at 7 k-points) on 4 vCPUs (Intel Xeon), summing to 17 s.", "r²SCAN+SOC single point with band energies (4 atoms, 96 k-points, with a search for the band edges over many further k-points): 6 s on 16 vCPUs (Intel Xeon).", "Together these used 3.5 vCPU-minutes."]}}